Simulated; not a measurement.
{"formula": "V2O5", "space_group": "Fdd2", "property": "Seebeck coefficient against doping and temperature", "of": {"carriers": "electrons"}, "method": {"name": "Boltzmann equation at a constant relaxation time, on r²SCAN's bands with spin–orbit coupling", "program": "The DFT code and BoltzTraP2 26.3.1", "known_error": "In our only tests with gaps over 1 eV in r²SCAN, on three oxides and TiCoSb, whose gaps reach 2.2 eV, it fell short of all 14 measured coefficients, typically by a third. Our checks add no k-points between the lines that a note describes, so a value can occasionally be off by several times what they show, above all where many bands cross near an edge, as in a supercell."}, "notes": ["Each mass is that of one parabolic band with as many electrons and the same conductivity or Seebeck coefficient.", "The values without an axis are for grains of all orientations side by side.", "While one sign of carrier conducts, the coefficient depends on how the relaxation time changes with energy, and not on its length. The second set of values has scattering in proportion to the density of states, which in doped crystals missed measurements by more, nearly always falling short, and sometimes had the wrong sign.", "Doping only moves the Fermi level in the static crystal's bands, which is crude at 10²¹ per cm³. Phonon drag and polarons are left out, and whether the crystal can be so doped or so heated isn't calculated.", "The remaining notes are on the crystal's structure and ground state.", "In our tests on thirteen oxides of pentavalent V, the gap in r²SCAN was from 13% narrower than the measured one to 30% wider, and more often wider."], "caution": "Some of these results are doubtful; see the notes after them.", "values": {"net_doping_per_cm3": [1e+18, 1e+19, 1e+20, 1e+21], "seebeck_coefficient_microvolt_per_K": {"300 K": [-693, -495, -299, -117], "600 K": [-760, -562, -364, -168], "900 K": [-793, -595, -397, -199]}, "seebeck_coefficient_with_scattering_by_density_of_states_microvolt_per_K": {"300 K": [-641, -443, -248, -78], "600 K": [-731, -532, -335, -150], "900 K": [-782, -584, -386, -196]}, "seebeck_coefficient_by_axis_microvolt_per_K": {"a": {"300 K": [-695, -497, -301, -121], "600 K": [-768, -569, -371, -177], "900 K": [-803, -604, -406, -209]}, "b": {"300 K": [-692, -494, -297, -115], "600 K": [-754, -556, -357, -160], "900 K": [-785, -586, -388, -189]}, "c": {"300 K": [-687, -489, -292, -106], "600 K": [-747, -549, -350, -153], "900 K": [-781, -582, -384, -186]}}, "conductivity_over_relaxation_time_1e18_per_ohm_m_s": {"300 K": [0.011, 0.11, 1.1, 9.3], "600 K": [0.0081, 0.081, 0.8, 7.2], "900 K": [0.0065, 0.065, 0.65, 6.0]}, "conductivity_over_relaxation_time_by_axis_1e18_per_ohm_m_s": {"a": {"300 K": [0.015, 0.15, 1.5, 13], "600 K": [0.012, 0.12, 1.2, 11], "900 K": [0.0098, 0.098, 0.97, 9.1]}, "b": {"300 K": [0.016, 0.16, 1.5, 13], "600 K": [0.011, 0.11, 1.1, 9.9], "900 K": [0.0088, 0.088, 0.87, 7.9]}, "c": {"300 K": [0.0019, 0.019, 0.19, 1.6], "600 K": [0.0013, 0.013, 0.13, 1.1], "900 K": [0.001, 0.01, 0.1, 0.89]}}, "fermi_level_above_the_conduction_band_bottom_eV": {"300 K": [-0.15, -0.09, -0.02, 0.06], "600 K": [-0.35, -0.23, -0.11, 0.02], "900 K": [-0.57, -0.39, -0.21, -0.02]}, "conductivity_mass_in_electron_masses": {"300 K": [2.6, 2.6, 2.6, 3.0], "600 K": [3.5, 3.5, 3.5, 3.9], "900 K": [4.3, 4.3, 4.4, 4.7]}, "seebeck_mass_in_electron_masses": {"300 K": [4.7, 4.7, 4.7, 4.4], "600 K": [3.9, 3.9, 3.9, 3.6], "900 K": [3.4, 3.4, 3.4, 3.2]}, "highest_power_factor_over_relaxation_time_1e10_W_per_m_K2_s": {"300 K": 14, "600 K": 20, "900 K": 24}, "doping_at_that_power_factor_per_cm3": {"300 K": 5e+20, "600 K": 8e+20, "900 K": 1e+21}, "seebeck_coefficient_at_that_power_factor_microvolt_per_K": {"300 K": -168, "600 K": -184, "900 K": -199}, "gap_of_these_bands_eV": 3.19}, "structure": {"cell": {"a": 10.146, "b": 19.975, "c": 5.525}, "sites": [["V", "16b", 0.0423, 0.0802, 0], ["O", "8a", 0, 0, 0.1127], ["O", "16b", 0.1018, 0.372, 0.4539], ["O", "16b", 0.1345, 0.3213, 0.0006]], "relaxed_in": "r²SCAN", "starting_structure": "a calculated one from the Alexandria database"}, "ground_state": {"method": "r²SCAN", "program": "dft", "energy_above_hull_meV_per_atom": 52, "magnetic_order": "none"}, "notes_on_the_results": {"notes": ["The bands have a gap of 3.19 eV, against a gap of 3.19 eV without spin–orbit coupling.", "Within 0.3 eV of their bottom, the conduction bands have minima at a point near k = (0.4, 0, 0) (2 valleys) and at the zone-boundary point k = (0, 1, 0) (one valley, in one spin–orbit branch, 0.22 eV higher). Here k is in the reciprocal axes of the conventional cell. Valleys with a barrier of under 15 meV between them count as one. Where the coupling parts the spins, a valley that is named for a point may lie beside it. Where two bands cross, the interpolation can make the crossing look like a valley.", "The sums count the calculated bands' states within 1.2 eV of the band edges, with BoltzTraP2's limit on the Fermi function's argument (fd._FD_XMAX) set to 60. For the second set, our script finds the mean squared velocity at each energy in bins of 0.005 meV, on up to eight randomly shifted k-meshes.", "BoltzTraP2 interpolated the bands from 734 k-points that symmetry leaves distinct, and misses further points near the edges by about 1 meV. The crystal's lattice planes lie up to 10.0 Å apart, so each k-point near a band edge was put on a line of 16 across the zone, at right angles to those planes. As a check, the sums were repeated with lines of half as many, and with a Fourier series that is smoother from one line to the next, each time with other random shifts. That changes the given tables of Seebeck coefficients and conductivities by 3% or less, with a coefficient's size taken as at least 86 μV/K and at most 500.", "The highest power factor is sought among the dopings of 10¹⁷ to 10²¹ per cm³ that give the coefficient the carriers' own sign, and leave the Fermi level within 0.5 eV of the gap. At 900 K it is still rising at one of those limits.", "The remaining notes are on the crystal's structure and ground state.", "The crystal lies 52 meV per atom above another structure of this formula, one from our own calculations in space group P4/n.", "Another structure of this formula, a measured one (COD 2020756) in space group Pmmn, lies 40 meV per atom below the crystal."]}, "run_times": {"this_property": ["r²SCAN+SOC single point with band energies, 2 runs (14 atoms, 48 k-points): 25 s (bands at 42 k-points) and 63 s (bands at 160 k-points) on 16 vCPUs (AMD EPYC).", "r²SCAN+SOC single point with band energies, 3 runs (14 atoms, 48 k-points): from 1.8 min (bands at 192 k-points) to 3.2 min (bands at 191 k-points) on 16 vCPUs (Intel Xeon), summing to 8.1 min.", "BoltzTraP2, band interpolation and Boltzmann transport, 3 runs (14 atoms, 34 bands): from 41 s (408 irreducible k-points) to 45 s (734 irreducible k-points) on 4 vCPUs (AMD EPYC), summing to 2.1 min.", "BoltzTraP2, band interpolation and search for valleys (14 atoms, 34 bands, 166 irreducible k-points): 3 s on 4 vCPUs (AMD EPYC).", "Together these used 2.7 vCPU-hours."]}}